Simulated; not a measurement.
{"formula": "Sr2ZnMoO6", "space_group": "I4/m", "property": "Seebeck coefficient against doping and temperature", "of": {"carriers": "electrons"}, "method": {"name": "Boltzmann equation at a constant relaxation time, on r²SCAN's bands with spin–orbit coupling", "program": "The DFT code and BoltzTraP2 26.3.1"}, "notes": ["BoltzTraP2 interpolated the bands from 568 k-points that symmetry leaves distinct, and misses further points near the edges by about 1 meV.", "Each mass is that of one parabolic band with as many electrons and the same conductivity or Seebeck coefficient.", "The values without an axis are for grains of all orientations side by side.", "While one sign of carrier conducts, the coefficient depends on how the relaxation time changes with energy, and not on its length. The second set of values has scattering in proportion to the density of states, which in doped crystals missed measurements by more, nearly always falling short, and sometimes had the wrong sign.", "Doping only moves the Fermi level in the static crystal's bands, which is crude at 10²¹ per cm³. Phonon drag and polarons are left out, and whether the crystal can be so doped or so heated isn't calculated.", "The remaining notes are on the crystal's structure and ground state.", "The gap in r²SCAN is typically 20 to 30% too narrow, by our tests."], "caution": "Some of these results are doubtful; see the notes after them.", "values": {"net_doping_per_cm3": [1e+18, 1e+19, 1e+20, 1e+21], "seebeck_coefficient_microvolt_per_K": {"300 K": [-660, -463, -270, -112], "600 K": [-763, -565, -368, -183], "900 K": [-815, -617, -419, -226]}, "seebeck_coefficient_with_scattering_by_density_of_states_microvolt_per_K": {"300 K": [-594, -397, -206, -49], "600 K": [-688, -490, -293, -109], "900 K": [-746, -547, -350, -158]}, "seebeck_coefficient_by_axis_microvolt_per_K": {"a": {"300 K": [-662, -465, -272, -116], "600 K": [-767, -569, -372, -187], "900 K": [-819, -620, -423, -229]}, "c": {"300 K": [-658, -460, -267, -108], "600 K": [-759, -560, -364, -179], "900 K": [-810, -612, -414, -221]}}, "conductivity_over_relaxation_time_1e18_per_ohm_m_s": {"300 K": [0.014, 0.14, 1.4, 12], "600 K": [0.011, 0.11, 1.1, 9.7], "900 K": [0.008, 0.08, 0.8, 7.3]}, "conductivity_over_relaxation_time_by_axis_1e18_per_ohm_m_s": {"a": {"300 K": [0.011, 0.11, 1.1, 9.9], "600 K": [0.0088, 0.088, 0.87, 7.9], "900 K": [0.0066, 0.066, 0.66, 6.1]}, "c": {"300 K": [0.02, 0.2, 1.9, 17], "600 K": [0.015, 0.15, 1.5, 13], "900 K": [0.011, 0.11, 1.1, 9.8]}}, "fermi_level_above_the_conduction_band_bottom_eV": {"300 K": [-0.13, -0.07, -0.01, 0.08], "600 K": [-0.33, -0.21, -0.09, 0.04], "900 K": [-0.56, -0.38, -0.21, -0.02]}, "conductivity_mass_in_electron_masses": {"300 K": [2.0, 2.0, 2.1, 2.3], "600 K": [2.6, 2.6, 2.6, 2.9], "900 K": [3.5, 3.5, 3.5, 3.8]}, "seebeck_mass_in_electron_masses": {"300 K": [3.6, 3.7, 3.7, 4.2], "600 K": [4.0, 4.0, 4.1, 4.1], "900 K": [4.0, 4.0, 4.0, 4.0]}, "highest_power_factor_over_relaxation_time_1e10_W_per_m_K2_s": {"300 K": 15, "600 K": 32, "900 K": 37}, "doping_at_that_power_factor_per_cm3": {"300 K": 1e+21, "600 K": 1e+21, "900 K": 1e+21}, "seebeck_coefficient_at_that_power_factor_microvolt_per_K": {"300 K": -112, "600 K": -183, "900 K": -226}, "gap_of_these_bands_eV": 2.5}, "structure": {"cell": {"a": 5.562, "c": 8.019}, "sites": [["Sr", "4d", 0, 0.5, 0.25], ["Zn", "2a", 0, 0, 0], ["Mo", "2b", 0, 0, 0.5], ["O", "4e", 0, 0, 0.2607], ["O", "8h", 0.2189, 0.302, 0]], "relaxed_in": "r²SCAN", "starting_structure": "a measured one from the Crystallography Open Database"}, "ground_state": {"method": "r²SCAN", "program": "dft", "energy_above_hull_meV_per_atom": 3, "magnetic_order": "none"}, "notes_on_the_results": {"notes": ["The bands have a gap of 2.50 eV, against a gap of 2.51 eV without spin–orbit coupling.", "Within 0.3 eV of their bottom, the conduction bands have minima at the zone-boundary point k = (0.5, 0.5, 0) (2 valleys), at the zone-boundary point k = (0, 0, 1) (one valley, 0.10 eV higher) and at Γ (one valley, 0.23 eV higher). Here k is in the reciprocal axes of the conventional cell. Valleys with a barrier of under 15 meV between them count as one.", "The highest power factor is sought among the dopings of 10¹⁷ to 10²¹ per cm³ that give the coefficient the carriers' own sign, and leave the Fermi level within 0.5 eV of the gap. At 300, 600 and 900 K it is still rising at one of those limits."], "on_the_method": {"known_error": "In our only tests with gaps over 1 eV in r²SCAN, on three oxides and TiCoSb, whose gaps reach 2.2 eV, it fell short of all 14 measured coefficients, typically by a third."}}, "run_times": {"this_property": ["r²SCAN+SOC single point with band energies, 3 runs (10 atoms, 4×4×4 k-mesh): from 16 s (bands at 48 k-points) to 26 s (bands at 270 k-points) on 16 vCPUs (AMD EPYC), summing to 66 s.", "BoltzTraP2, band interpolation and Boltzmann transport (10 atoms, 9 bands, 568 irreducible k-points): 7 s on 4 vCPUs (Intel Xeon).", "BoltzTraP2, band interpolation and search for valleys (10 atoms, 9 bands, 568 irreducible k-points): 4 s on 4 vCPUs (Intel Xeon).", "Together these used 18 vCPU-minutes."]}}